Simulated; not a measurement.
{"formula": "NaTlSnBr6", "space_group": "P-31c", "property": "spin–orbit splittings at the band edges", "method": {"name": "r²SCAN with spin–orbit coupling", "program": "dft", "known_error": "In our tests on 11 semiconductors with no atom heavier than tellurium, r²SCAN's split-off energies were typically 5% under the measured ones (in Carrier and Wei, arXiv:cond-mat/0403409), while its gaps are usually too narrow, and its spin splittings have had only one test against measurement (Sakano et al., arXiv:1205.3005)."}, "notes": ["The bands, and so the gap, were made self-consistent with spin–orbit coupling, with no atom moved.", "The crystal has an inversion, which with time reversal keeps every level twofold, so no band's spins are split.", "The remaining notes are on the crystal's structure and ground state.", "Without spin–orbit coupling, the gap in r²SCAN+rVV10 of a halide of Tl or Pb is typically about 10% too narrow."], "structure": {"cell": {"a": 7.278, "c": 13.369}, "sites": [["Na", "2c", "1/3", "2/3", 0.25], ["Tl", "2b", 0, 0, 0], ["Sn", "2d", "2/3", "1/3", 0.25], ["Br", "12i", 0.0313, 0.3837, 0.6349]], "relaxed_in": "r²SCAN+rVV10", "starting_structure": "a calculated one from the Alexandria database"}, "values": {"r²SCAN_gap_without_the_coupling_eV": 1.8, "r²SCAN_gap_with_the_coupling_eV": 1.77, "valence_top_at": "Γ", "conduction_bottom_at": "M", "valence_spin_splitting_meV": 0, "valence_spin_splitting_coefficient_α_eV_Å": 0, "conduction_spin_splitting_meV": 0, "conduction_spin_splitting_coefficient_α_eV_Å": 0}, "ground_state": {"method": "r²SCAN+rVV10", "program": "dft", "energy_above_hull_meV_per_atom": 50, "magnetic_order": "none"}, "notes_on_the_results": {"notes": ["Without the coupling, neither edge is a threefold level that lies clear of the other bands, so no split-off energy is given."]}, "run_times": {"this_property": ["r²SCAN single point, 2 runs (18 atoms): 23 s (32 k-points) and 31 s (75 k-points) on 4 vCPUs (Intel Xeon).", "r²SCAN single point with band energies, 2 runs (18 atoms, 32 k-points): 8 s (bands at 17 k-points) and 15 s (bands at 29 k-points) on 16 vCPUs (Intel Xeon).", "r²SCAN+SOC single point with band energies (18 atoms, 32 k-points, with a search for the band edges over many further k-points): 18 s on 16 vCPUs (Intel Xeon).", "Together these used 15 vCPU-minutes."]}}